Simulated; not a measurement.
{"formula": "WO3", "space_group": "P2_1/c", "property": "point defect", "of": {"defect": "F on O's site", "site": ["O", "4e", 0.0395, 0.5372, 0.2827]}, "method": {"name": "DD-RSH-CAM supercell at one k-point, with the atoms relaxed from where r²SCAN left them after a search in PBEsol, and corrected for its size, with r²SCAN's changes of energy in a larger supercell of 160 atoms", "program": "VASP 6.6.1, with our DFT code for the band gap and the permittivities, and pydefect 0.10.1 for the correction", "known_error": "Seventeen donors' levels were 0.19 eV from measured ones on average, but the six deeper than 0.1 eV were 0.4 off and the worst 1.7; those tests had no larger supercell and no relaxation in the hybrid."}, "notes": ["Only the nearest neighbours are listed, so longer bonds may be left out. An element's sites are numbered in the order in which the structure lists them.", "The remaining notes are on the crystal's structure and ground state.", "The gap in r²SCAN is typically 20 to 30% too narrow, by our tests."], "caution": "Some of these results are doubtful; see the notes after them.", "values": {"host_band_gap_eV": 3.99, "stable_charges": [1, 0], "transition_levels": [{"charges": "+1/0", "above_valence_band_eV": null, "below_conduction_band_eV": null}]}, "structure": {"cell": {"a": 5.285, "b": 5.193, "c": 7.742, "beta": 91.37}, "sites": [["W", "4e", 0.2458, 0.2351, 0.2139], ["O", "4e", 0.0395, 0.5372, 0.2827], ["O", "4e", 0.2482, 0.1849, 0.4941], ["O", "4e", 0.4687, 0.5315, 0.7173]], "relaxed_in": "r²SCAN", "starting_structure": "a calculated one from the Materials Project"}, "ground_state": {"method": "r²SCAN", "program": "our DFT code", "energy_above_hull_meV_per_atom": 0, "magnetic_order": "none"}, "notes_on_the_results": {"notes": ["Charges from +1 to −1 were calculated, in a supercell of 64 atoms whose images lie 10.4 Å apart. There, at one mean-value k-point, away from Γ, VASP relaxed 25 defect structures with PBEsol, and then, with r²SCAN, the best at each charge that the defect held. A relaxation stops, often at its first step in the second functional, once it is predicted to gain under 4 meV more in the first or 8 meV in the second, and that gain is counted. One that runs out of steps may have up to 50 meV left. The size correction (after Kumagai and Oba) uses a static permittivity of 10 to 60 by axis. Each of three sites of O had its own search through the charges. The numbers here are for the site O1, on which the defect costs least in r²SCAN, to within 0.05 eV, at a charge of +1.", "VASP then relaxed the perfect cell and two of the defect's structures in DD-RSH-CAM, on the same lattice. The perfect cell's atoms moved by up to 0.13 Å, which gained 0.68 eV, and the defect's structures were given the same moves beforehand. The valence-band top is the perfect cell's highest level, moved by r²SCAN's step from its k-point to the true top. The gap of 3.99 eV is DD-RSH-CAM's by our DFT code on r²SCAN's structure, plus the 0.05 eV by which relaxing widened it at the cell's k-point. These values leave out spin–orbit coupling, which narrows the ground state's gap by 0.02 eV. DD-RSH-CAM's share of exact exchange falls from 100% at short range to 19% at long range, which is the inverse of the crystal's electronic permittivity, and is half way between at 0.4 Å. Where a band edge is made of d levels whose shell isn't full, DD-RSH-CAM's gap can be far too wide: by 1 to 3 eV in the monoxides from MnO to NiO (Liu et al., 2020, J. Phys.: Condens. Matter 32, 015502). In our tests it is 0.7 eV too wide in TiO₂, whose shell is empty, and in LiCoO₂, whose cobalt has no moment, it is 6.5 eV where HSE06 gives 4.2.", "A carrier that is widely spread in r²SCAN isn't shown to be localised in the hybrid. In so small a cell its exchange with itself and the size correction then make its level too deep, so that isn't settled.", "With r²SCAN, VASP also relaxed the states that are stable or nearly so in a larger supercell, of 160 atoms whose images lie 13.9 Å apart, and corrected them likewise. That changed their energies by −0.10 eV at +1. DD-RSH-CAM wasn't run in that cell, and its energies at those charges are given the same changes.", "As the Fermi level rises through the gap, the defect's charge goes from +1 to 0. (+1/0) isn't settled, and came out 3.31 eV above the valence-band top and 0.68 eV below the conduction-band bottom. No negative state was found to be stable in the gap.", "Counting from the valence-band top, the study from r²SCAN's energies, in HSE06's gap of 3.1 eV, has (+1/0) shallow, about 0.016 eV from the conduction-band bottom by a hydrogen-like model.", "At a charge of +1, it has 2 W at 2.05 Å, where O had 2 W at 1.81 to 1.97 Å. At a charge of 0, with one unpaired electron and 77% of the atoms' spin on seven W, it has 2 W at 2.04 Å, where O had 2 W at 1.81 to 1.97 Å.", "The defect's own relaxation in DD-RSH-CAM gained 0.06 eV at +1 and 0.15 eV at 0.", "The following capture's numbers are only for information, and aren't settled, since its level isn't. At a charge of 0 the defect can capture a hole from the valence-band top, which frees 3.31 eV. The atoms then move, by 3.0 amu^½ Å in mass-weighted distance, and give 0.47 eV to phonons, so the emission peaks at 2.83 eV. Of that relaxation, 0.19 eV is the correction for the cell's size, mostly for the ions' polarisation beyond it. The motion and its forces are only those within the cell. By the forces that set off that motion, the phonons' mean energy is 49 meV, and so the Huang–Rhys factor is 9.8. That makes the band 0.36 eV wide at half its height in the cold, and 0.42 eV at 300 K. The two states' parabolas cross 4.2 eV up, which is the classical barrier to capture without light. Any error in DD-RSH-CAM's gap passes into these energies.", "The levels on the other sites are only for information, and are from r²SCAN's energies in the first supercell, counted from HSE06's valence-band top. On O2 it costs 0.08 eV more in mid-gap, and has (+1/0) shallow, about 0.016 eV from the conduction-band bottom by a hydrogen-like model. On O3 it costs 0.07 eV more in mid-gap, and has (+1/0) shallow, about 0.016 eV from the conduction-band bottom by a hydrogen-like model."]}, "run_times": {"this_property": ["Our DFT code, r²SCAN DFPT permittivity and Born charges with their ground state (16 atoms, 72 k-points, further k-points of its own for the field's response): 39 s on 16 vCPUs (Intel Xeon).", "Our DFT code, RPA@r²SCAN dielectric matrix at one q-point with its ground state (16 atoms, 4 k-points, 886 empty bands, 150 eV screening cutoff): 13 s on 16 vCPUs (AMD EPYC).", "Our DFT code, DD-RSH-CAM single point (16 atoms, 48 k-points): 74 s on 16 vCPUs (Intel Xeon).", "Our DFT code, DD-RSH-CAM's screened stand-in single point with band energies (16 atoms, 48 k-points, bands at 4 k-points): 93 s on 16 vCPUs (AMD EPYC).", "Our DFT code, r²SCAN single point (16 atoms, 48 k-points): 5 s on 4 vCPUs (AMD EPYC).", "Our DFT code, HSE06 single point with band energies (16 atoms, 48 k-points, bands at 4 k-points): 72 s on 16 vCPUs (Intel Xeon).", "Our DFT code, r²SCAN single point with band energies (16 atoms, 96 k-points, bands at 4 k-points): 7 s on 4 vCPUs (AMD EPYC).", "Our DFT code, r²SCAN DFPT Γ-point phonons, permittivity and Born charges with their ground state (16 atoms, 72 k-points, further k-points of its own for the field's response): 84 s on 16 vCPUs (Intel Xeon).", "pydefect, finite-size charge corrections, 31 runs: 2 to 3 s each on 4 vCPUs (AMD EPYC), summing to 69 s.", "Its runs, timed or not, include those on the perfect crystal, and the semilocal search for the defect's structures."]}}